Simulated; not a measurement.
{"material": "amorphous Ta₅₅Hf₂₇Zr₁₀Nb₈ oxide", "nominal_atomic_percent": {"Hf": 8.14, "Nb": 2.41, "O": 69.83, "Ta": 16.59, "Zr": 3.02}, "how_its_cells_were_made": "The learned potential PET-MAD-S 1.6 cooled 6 melts of about 98 atoms (starting temperature 4000 to 4500 K) at 89 to 99 K/ps, with its pressure corrected to DFT's, to 45% of their starting temperature, and then to 300 K in a few ps. VASP, in r²SCAN+rVV10 without spin, then relaxed each glass's atoms and volume at 0 K. Springs kept the hot anions from pairing. So fast a quench leaves more disorder than a real glass has, and the composition may really crystallise or unmix.", "cell": "Number 6 of 6. One cell's values scatter about the glass's.", "atoms_in_the_cell": {"Hf": 8, "Nb": 2, "O": 67, "Ta": 16, "Zr": 3}, "structure": {"method": "A learned potential's quench, last relaxed in r²SCAN+rVV10 by our DFT code.", "cubic_cell_side_angstrom": 10.849, "positions_angstrom": {"Hf": [[2.75, 4.26, 4.6], [4.53, 7.69, 4.14], [1.69, 1.77, 9.31], [7.5, 6.01, 4.54], [10.72, 9.44, 8.27], [9.86, 10.79, 0.21], [3.38, 5.19, 8.48], [1.32, 7.06, 3.42]], "Nb": [[5.47, 4.38, 6.16], [1.31, 1.88, 2.06]], "O": [[5.53, 6.17, 5.16], [2.7, 8.51, 3.33], [5.24, 5.72, 7.6], [6.69, 1.61, 4.46], [10.14, 5.74, 10.24], [8.77, 9.65, 7.27], [10.66, 3.01, 9.52], [6.36, 9.69, 5.48], [10.76, 8.05, 4.38], [0.96, 5.08, 3.84], [4.19, 7.1, 9.28], [6.92, 7.92, 8.28], [6.58, 1.21, 2.1], [4.58, 0.9, 6.25], [4.75, 8.1, 1.92], [0.56, 6.87, 1.61], [6.92, 0.5, 7.81], [6.38, 9.24, 10.74], [1.22, 3.21, 5.4], [4.78, 3.68, 4.46], [5.79, 1.67, 9.97], [2.28, 0.41, 5.54], [2.75, 3.46, 9.28], [7.85, 3.52, 0.37], [1.84, 9.46, 7.67], [0.52, 1.8, 7.49], [2.56, 5.7, 10.36], [5.85, 6.73, 0.25], [3.06, 6.27, 4.35], [10.48, 1.7, 1.06], [9.73, 3.74, 2.58], [3.51, 5.73, 1.73], [4.87, 10.1, 3.42], [10.36, 7.66, 7.22], [2.55, 2.98, 2.95], [8.1, 2.73, 8.52], [4.85, 3.27, 1.47], [3.85, 8.66, 5.75], [1.09, 3.86, 1.08], [9.41, 5.33, 4.8], [8.58, 10.16, 4.24], [9.65, 2.61, 5.82], [0.58, 7.82, 9.58], [2.33, 1.82, 0.37], [2.75, 8.62, 0.59], [6.66, 7.55, 3.32], [1.65, 5.89, 7.75], [8.47, 7.29, 1.02], [8.1, 0.64, 10.62], [0.19, 1.63, 3.76], [7.43, 5.2, 9.12], [5.59, 3.08, 7.72], [9.42, 9.11, 9.9], [0.37, 0.13, 9.59], [9.9, 4.84, 7.58], [7.13, 4.76, 3.03], [4.45, 10.85, 0.8], [4.94, 9.87, 7.96], [10.7, 10.39, 6.13], [10.43, 9.31, 1.4], [7.26, 4.42, 5.9], [8.14, 7.68, 5.59], [2.01, 0.14, 2.34], [5.07, 4.54, 9.93], [7.26, 9.84, 2.02], [3.24, 0.84, 8.44], [3.43, 4.35, 6.53]], "Ta": [[3.75, 7.03, 0.37], [10.36, 3.87, 4.32], [6.73, 3.47, 9.78], [6.39, 0.22, 0.44], [0.03, 6.31, 8.42], [9.74, 3.02, 7.76], [3.47, 9.82, 1.99], [10.25, 7.71, 0.38], [0.64, 1.23, 5.59], [6.78, 8.04, 1.46], [9.46, 8.96, 5.37], [3.33, 10.1, 6.78], [6.11, 6.51, 9.14], [6.71, 10.76, 3.8], [5.13, 1.23, 7.95], [6.85, 9.56, 7.26]], "Zr": [[6.12, 3.11, 2.92], [10.05, 3.87, 0.52], [3.15, 3.95, 0.61]]}}, "density": {"method": "The volume that VASP's r²SCAN+rVV10 gave after the learned potential's quench.", "known_error": "It was 4% from the measured density (root mean square) in 45 oxide glasses and dense films.", "g_per_cm3": 7.61}, "thermal_conductivity": {"method": "Calculated by the harmonic theory of Allen and Feldman, in r²SCAN+rVV10 without spin, by our plane-wave PAW DFT code. That relaxed the cell's atoms again at its volume, to 0.003 eV/Å, and found its force constants by perturbation theory, at 500 eV and Γ. They were interpolated to 4×4×4 wavevectors, with the long-ranged forces of the Born charges. A mode's diffusivity sums its couplings to the others by the heat flux, and we gave that sum's delta function a Gaussian's standard deviation of 1.2 meV, which is four spacings of the lower half of the modes. The modes have Bose–Einstein statistics, and the structure is frozen at every temperature. Anharmonicity, the long free paths of sound waves, any electrons' heat and a film's interfaces are left out.", "known_error": "It usually reads low, and it failed its check on films. For about 55 bulk oxide glasses at room temperature, it gave a median 0.8 of the measured value, and 0.65 to 1.1 for eight in ten. About a quarter of those were measured as diffusivities, which we multiplied by our own heat capacities. For 19 oxide and nitride films the median was 0.8 too, but that range was 0.5 to 1.6, and it predicted the changes between one laboratory's films no better than assuming none. In–Zn and In–Ga–Zn oxides read 0.45 to 0.75, and no oxide of Hf or Zr could be checked. Other temperatures are nearly unchecked, and the cold values can be much lower still, as Si₃N₄'s was at 100 K.", "at_300_k_w_per_m_k": 0.715, "along_x_y_and_z_at_300_k_w_per_m_k": [0.716, 0.764, 0.664], "by_temperature_w_per_m_k": {"100 K": 0.36, "150 K": 0.487, "200 K": 0.585, "250 K": 0.659, "300 K": 0.715, "400 K": 0.787, "500 K": 0.83, "600 K": 0.856}}, "dielectric_response": {"method": "Perturbation theory in r²SCAN+rVV10 by our DFT code, on a shifted 2×2×2 mesh, with the ions' part from the harmonic modes at Γ. One soft mode can dominate that part in a cell.", "known_error": "These weren't themselves checked against measurements. In 356 oxide cells both constants were a median 2% above those of a method in VASP, whose static constant erred by about 25% against measured oxides. That one was 1.6 to 1.8 times too high for five of nine films with much La or Zr, and only 0.4 to 0.6 of the four highest measured constants, those of Nb₂O₅, SrTa₂O₆, LaLuO₃ and a bismuth borate.", "electronic_dielectric_constant": 4.34, "static_dielectric_constant": 18.2, "mean_born_charges_e": {"Hf": 5.25, "Nb": 6.36, "O": -2.46, "Ta": 5.87, "Zr": 5.34}}, "run_times": ["r²SCAN+rVV10 relaxation, perturbation theory with a field and Allen–Feldman sums in our DFT code (96 atoms): 564 s on 16 vCPUs (AMD EPYC)."]}